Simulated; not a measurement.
{"about": "The threshold displacement energy is the least kinetic energy that one atom of a crystal has to be given for a defect to be left behind. It decides which ions and electrons damage the crystal in plasma etching, ion implantation and electron microscopy, and it depends strongly on the direction of the kick.", "case": "Se, bonded to 3 W, in WSe2 (2H structure), kicked in one direction (about 3° off [1 1 −2 0], 47° from pointing at a bonded neighbour)", "series": ["Displacing Se, bonded to 3 W, in WSe2 (2H structure), as the kick's direction (indexed in hexagonal axes) changes", "Displacing an atom X, bonded to 3 A, in crystals AX2 of the 2H structure, with the kick's direction fixed (about 3° off [1 1 −2 0], 47° from pointing at a bonded neighbour), as the crystal changes"], "method": "Born–Oppenheimer molecular dynamics in r²SCAN, in VASP (plane waves to 300 eV, the PAW files W_sv, Se, the Γ point alone, no spin, and Gaussian smearing of 0.1 eV), in a cell of 168 atoms at the lattice constants of r²SCAN+rVV10. One atom of the relaxed crystal is given the kick, and our own velocity Verlet integrator moves the atoms on VASP's forces. Friction on the half of the atoms that lie farthest from the kick stands in for the rest of the crystal. A trajectory ends once every atom is back on a site of its own element, though not necessarily its first one, or once the damage has stopped changing. What is left is then relaxed, and counts as damage if an atom is still out of place and the cell lies over 0.5 eV above the perfect one. The kick is raised in strides of 20%, or more while no atom gets far, and the first stride that leaves damage is halved. Where an atom first went over 1.8 bonds and came back, at under two thirds of the threshold, the kicks 9.5% on either side are tried too. This direction was run again in a slightly larger cell of another shape. The first, which other directions use, repeats along the kick after only five Se atoms, and in WSe2 a chain of replacements moved all five. This is the bulk crystal, in which the next layer stops an atom that would leave a monolayer.", "limits": "The nuclei are classical and start at rest, with no thermal or zero-point motion, which would blur the threshold. The electrons stay in their lowest state without spin, so excited states and doping play no part. The cell as a whole is neutral, though a vacancy and an interstitial in it can take opposite charges. Damage counts as lasting if it's still there at the end, however small the barrier to its healing, so much of it may not survive at room temperature. A stronger kick doesn't always leave more damage, and a narrow window of damage can be missed between the kicks that were tried, or below them.", "tests_of_the_method": "The cell's size, the friction and the rules for ending a trajectory were tested without DFT, on 180 thresholds in eight classical models of Si, diamond, SiC, GaN, CdTe, quartz and MgO, against longer runs in cells of about 4,000 atoms with no friction, and with the damage relaxed in both. Of the thresholds for any damage, 60% were the same and 86% within 20%, but 8% differed by over a factor of 1.5, and those for a vacancy and an interstitial did about as well. In the same models a search in steps of 9.5% found a lower window of damage in a tenth of the cases, a median 30% lower. The PAW files' errors at short range are from two free atoms' energy in r²SCAN, in VASP at 400 eV, less that with all electrons, in PySCF. Of 24 relaxed vacancy–interstitial pairs that were drawn at random (in Al2O3, AlN, GaAs, Ge, MgO, Si3N4, SiC, SiGe, SiO2), and run for 0.5 ps at about 250 K, 24 lasted. ", "lab_check": "In crystals of this sort these thresholds haven't been checked against measurements. In oxides, the same method's least thresholds for O came out 60% and 72% under two measured ones.", "crystal_in_r²SCAN": {"name": "WSe2 (2H structure)", "axes_in_which_directions_are_indexed_Å": {"a": [3.305, 0.0, 0.0], "b": [-1.653, 2.863, 0.0], "c": [0.0, 0.0, 13.18]}, "volume_per_atom_Å³": 20.78, "masses_Da": {"W": 183.84, "Se": 78.97}, "shortest_distance_between_the_supercell's_images_Å": 15.8, "the_struck_atom's_bonds_Å": {"W": [2.53, 2.53, 2.53]}, "note": "The cell, and so its axes and volume, are r²SCAN+rVV10's.", "the_struck_atom's_Bader_charge": -0.55, "mean_Bader_charges": {"W": 1.09, "Se": -0.55}}, "direction": {"name": "about 3° off [1 1 −2 0], 47° from pointing at a bonded neighbour", "unit_vector": [0.454, 0.891, -0.003], "atoms_near_its_line": [{"element": "W", "ahead_Å": 1.69, "aside_Å": 1.88}, {"element": "Se", "ahead_Å": 3.3, "aside_Å": 0.17}, {"element": "W", "ahead_Å": 5.0, "aside_Å": 1.82}]}, "threshold_displacement_energy_in_r²SCAN": {"for_any_lasting_damage": {"eV": 28.4, "between_eV": [27.1, 29.7]}, "for_a_vacancy_and_an_interstitial": {"eV": 28.4, "between_eV": [27.1, 29.7]}, "about": "Each is the middle of the two kicks that it lies between. The second needs an empty site: one that is left over when as many sites as possible are each given an atom of their own, within 0.8 of their shortest bond, or 0.65 for an atom of another element that has a nearer site. The second is usually sought up to three times the first, or 153 eV. The first also counts switched bonds and swapped atoms, if they cost over 0.5 eV. Either counts damage among any of the crystal's elements, and not only the struck one."}, "kicks_tried_in_r²SCAN": [{"kick_eV": 6.91, "outcome": "no damage: the crystal healed", "farthest_move_of_the_struck_atom_Å": 1.25, "most_kinetic_energy_of_another_atom_eV": 1.2, "fs": 179, "steps": 36, "drift_in_energy_as_percent_of_the_kick": -0.6}, {"kick_eV": 9.95, "outcome": "no damage: the crystal healed", "farthest_move_of_the_struck_atom_Å": 1.59, "most_kinetic_energy_of_another_atom_eV": 1.9, "fs": 211, "steps": 46, "drift_in_energy_as_percent_of_the_kick": -0.5}, {"kick_eV": 14.3, "outcome": "no damage: the crystal healed", "farthest_move_of_the_struck_atom_Å": 2.39, "most_kinetic_energy_of_another_atom_eV": 2.8, "fs": 328, "steps": 71, "drift_in_energy_as_percent_of_the_kick": -0.5}, {"kick_eV": 17.2, "outcome": "no damage: the crystal healed", "farthest_move_of_the_struck_atom_Å": 2.63, "most_kinetic_energy_of_another_atom_eV": 4.5, "fs": 307, "steps": 71, "drift_in_energy_as_percent_of_the_kick": -0.7}, {"kick_eV": 20.6, "outcome": "no damage: the crystal healed", "farthest_move_of_the_struck_atom_Å": 2.77, "most_kinetic_energy_of_another_atom_eV": 6.8, "fs": 341, "steps": 79, "drift_in_energy_as_percent_of_the_kick": -0.9}, {"kick_eV": 24.8, "outcome": "no damage: the crystal healed", "farthest_move_of_the_struck_atom_Å": 2.88, "most_kinetic_energy_of_another_atom_eV": 9.9, "fs": 666, "steps": 145, "drift_in_energy_as_percent_of_the_kick": -1.4}, {"kick_eV": 27.1, "outcome": "no damage: the crystal healed", "farthest_move_of_the_struck_atom_Å": 2.93, "most_kinetic_energy_of_another_atom_eV": 11.7, "fs": 677, "steps": 144, "drift_in_energy_as_percent_of_the_kick": -1.4}, {"kick_eV": 29.7, "outcome": "damage (empty sites: 1 Se; atoms between sites or sharing one: 1 Se)", "farthest_move_of_the_struck_atom_Å": 3.73, "most_kinetic_energy_of_another_atom_eV": 13.7, "stored_energy_eV": 6.82, "fs": 1119, "steps": 201, "drift_in_energy_as_percent_of_the_kick": -2.1}], "course_of_the_weakest_damaging_kick_in_r²SCAN": {"kick_eV": 29.7, "columns": ["fs", "the struck atom's distance from its site, Å", "its kinetic energy, eV", "the cell's potential energy, eV"], "rows": [[6.63, 0.56, 27.79, 1.9], [8.0, 0.67, 26.94, 2.74], [12.24, 1.0, 23.66, 5.91], [18.44, 1.44, 17.94, 10.9], [28.74, 1.93, 5.81, 13.72], [41.1, 2.15, 4.92, 10.64], [60.79, 2.5, 3.36, 16.31], [91.85, 2.94, 0.29, 20.9], [141.93, 2.76, 0.98, 23.43], [206.41, 2.3, 2.57, 18.8], [308.83, 3.73, 0.01, 18.34], [465.91, 3.09, 0.41, 18.49], [695.14, 3.33, 0.05, 16.01], [1037.85, 3.08, 0.2, 13.35]], "highest_potential_energy": {"eV": 23.49, "as_percent_of_the_kick": 79, "fs": 156.0, "the_struck_atom's_distance_from_its_site_Å": 2.62}, "most_kinetic_energy_of_another_atom": {"element": "Se", "eV": 13.73, "fs": 35.2}, "closest_approaches_Å": {"Se–Se": 1.67, "Se–W": 1.98, "W–W": 2.77}, "error_of_the_PAW_files_for_two_free_atoms_that_close_as_percent_of_the_kick": {"Se–Se": 0.8, "Se–W": 0.0}}, "what_it_leaves_in_r²SCAN": {"kick_eV": 29.7, "the_struck_atom_ends": "on another site of its own element, 3.2 Å from its start", "empty_sites": [{"element": "Se", "from_the_struck_atom's_site_Å": 0.0}], "atoms_out_of_place": 1, "those_atoms": [{"atom": "another Se (number 20)", "moved_Å": 3.0, "nearest_site": "Se", "from_that_site_Å": 1.88, "from_the_nearest_empty_site_or_its_periodic_image_Å": 9.24, "neighbours_Å": [["Se", 2.32], ["Se", 2.32]]}], "atoms_that_took_a_like_atom's_site": 2, "stored_energy_eV": 6.82, "stored_as_percent_of_the_kick": 23}, "energies_by_method": {"about": "Single points in VASP, without spin, on the r²SCAN structures from the kick of 29.7 eV, each less the perfect cell's energy in the same method. They show how far the methods agree on the energies behind the threshold, and aren't thresholds themselves.", "potential_energy_of_its_highest_frame": {"r²SCAN": {"eV": 23.49}, "PBEsol": {"eV": 21.77, "percent_over_r²SCAN": -7.3}, "RPBE": {"eV": 21.95, "percent_over_r²SCAN": -6.6}, "HSE06": {"eV": 24.69, "percent_over_r²SCAN": 5.1}, "with_other_settings": {"r²SCAN on four k-points": {"eV": 23.49, "percent_over_r²SCAN": 0.0}, "r²SCAN at 500 eV, with the PAW files W_sv_GW, Se_GW": {"eV": 23.56, "percent_over_r²SCAN": 0.3}}, "the_methods_agree_on_its_sign": true}, "energy_stored_in_the_relaxed_damage": {"r²SCAN": {"eV": 6.82}, "PBEsol": {"eV": 6.25, "percent_over_r²SCAN": -8.4}, "RPBE": {"eV": 6.64, "percent_over_r²SCAN": -2.8}, "HSE06": {"eV": 6.86, "percent_over_r²SCAN": 0.6}, "with_other_settings": {"r²SCAN on four k-points": {"eV": 6.83, "percent_over_r²SCAN": 0.1}, "r²SCAN at 500 eV, with the PAW files W_sv_GW, Se_GW": {"eV": 6.81, "percent_over_r²SCAN": -0.2}}, "the_methods_agree_on_its_sign": true}, "spin": "In r²SCAN, a start from parallel moments on the atoms around the damage finds no lower state with spin."}, "projectiles_from_r²SCAN's_threshold_for_any_damage": {"about": "The least energy with which each could hand a free atom of this element 28.4 eV, in one head-on collision. These aren't a real ion's thresholds: it loses energy on its way in and pushes on several atoms at once, but in a compound can hand on more by way of another element's atom.", "ions_eV": {"H": 571.0, "He": 155.0, "B": 67.0, "F": 45.4, "Ar": 31.8, "As": 28.4, "Xe": 30.3}, "electron_keV": 632.0}, "structures": {"about": "Lengths are in Å, positions are Cartesian, and atoms are counted from 0.", "primitive_cell": {"symbols": ["W", "W", "Se", "Se", "Se", "Se"], "cell": [[3.3054, 0.0, 0.0], [-1.6527, 2.8625, 0.0], [0.0, 0.0, 13.1797]], "positions": [[0.0, 1.9084, 3.2949], [1.6527, 0.9542, 9.8848], [0.0, 1.9084, 8.2177], [1.6527, 0.9542, 4.962], [1.6527, 0.9542, 1.6278], [0.0, 1.9084, 11.5519]]}, "struck_atom_of_the_primitive_cell": 2, "supercell_in_primitive_vectors": [[1, 3, -1], [3, 3, 1], [6, 2, 0]], "struck_atom_of_the_supercell": {"number": 2, "starts_at": [0.0, 1.909, 8.22]}, "supercell_after_the_kick_of_29.7_eV": {"symbols": ["W", "W", "Se", "Se", "Se", "Se", "W", "W", "Se", "Se", "Se", "Se", "W", "W", "Se", "Se", "Se", "Se", "W", "W", "Se", "Se", "Se", "Se", "W", "W", "Se", "Se", "Se", "Se", "W", "W", "Se", "Se", "Se", "Se", "W", "W", "Se", "Se", "Se", "Se", "W", "W", "Se", "Se", "Se", "Se", "W", "W", "Se", "Se", "Se", "Se", "W", "W", "Se", "Se", "Se", "Se", "W", "W", "Se", "Se", "Se", "Se", "W", "W", "Se", "Se", "Se", "Se", "W", "W", "Se", "Se", "Se", "Se", "W", "W", "Se", "Se", "Se", "Se", "W", "W", "Se", "Se", "Se", "Se", "W", "W", "Se", "Se", "Se", "Se", "W", "W", "Se", "Se", "Se", "Se", "W", "W", "Se", "Se", "Se", "Se", "W", "W", "Se", "Se", "Se", "Se", "W", "W", "Se", "Se", "Se", "Se", "W", "W", "Se", "Se", "Se", "Se", "W", "W", "Se", "Se", "Se", "Se", "W", "W", "Se", "Se", "Se", "Se", "W", "W", "Se", "Se", "Se", "Se", "W", "W", "Se", "Se", "Se", "Se", "W", "W", "Se", "Se", "Se", "Se", "W", "W", "Se", "Se", "Se", "Se", "W", "W", "Se", "Se", "Se", "Se"], "cell": [[-1.6527, 8.5876, -13.1797], [4.9581, 8.5876, 13.1797], [16.5269, 5.7251, 0.0]], "positions": [[0.01, 1.91, 3.29], [1.51, 1.01, 9.97], [1.58, 4.71, 8.31], [1.66, 0.94, 4.95], [1.66, 0.97, 1.62], [-0.03, 1.89, 11.73], [1.65, 4.77, 3.25], [3.24, 3.79, 9.94], [3.25, 7.64, 8.41], [3.31, 3.85, 4.92], [3.31, 3.8, 1.6], [1.59, 4.7, 11.63], [4.97, 4.78, 3.23], [6.58, 3.8, 9.89], [4.89, 4.8, 8.29], [6.6, 3.84, 4.94], [6.64, 3.79, 1.61], [4.94, 4.71, 11.59], [3.31, 7.55, 3.07], [4.93, 6.67, 10.01], [4.12, 10.02, 6.59], [4.95, 6.73, 4.83], [5.01, 6.62, 1.48], [3.26, 7.54, 11.73], [1.58, 10.55, 3.07], [3.21, 9.49, 10.17], [1.65, 10.46, 8.42], [3.3, 9.54, 4.47], [3.28, 9.53, 1.42], [1.55, 10.51, 11.74], [8.27, 4.77, 3.28], [9.9, 3.81, 9.87], [8.23, 4.79, 8.23], [9.91, 3.83, 4.96], [9.93, 3.81, 1.63], [8.26, 4.73, 11.55], [6.61, 7.64, 3.16], [8.25, 6.67, 9.93], [6.56, 7.66, 8.34], [8.23, 6.72, 4.9], [8.31, 6.65, 1.58], [6.63, 7.55, 11.68], [5.03, 10.54, 3.01], [6.67, 9.49, 10.1], [4.95, 10.51, 8.7], [6.59, 9.58, 4.76], [6.69, 9.52, 1.43], [4.96, 10.5, 11.76], [3.32, 13.36, 3.16], [4.93, 12.5, 10.11], [3.3, 13.35, 8.36], [4.99, 12.38, 4.76], [4.98, 12.49, 1.43], [3.24, 13.42, 11.71], [9.92, 7.64, 3.26], [11.58, 6.67, 9.89], [9.9, 7.64, 8.25], [11.55, 6.69, 4.96], [11.59, 6.67, 1.63], [9.93, 7.61, 11.57], [8.29, 10.5, 3.16], [9.92, 9.54, 9.93], [8.21, 10.47, 8.33], [9.88, 9.56, 4.9], [9.98, 9.53, 1.57], [8.33, 10.51, 11.67], [6.63, 13.39, 3.16], [8.24, 12.4, 9.96], [6.54, 13.34, 8.33], [8.24, 12.39, 4.85], [8.32, 12.43, 1.53], [6.65, 13.42, 11.67], [4.97, 16.23, 3.26], [6.59, 15.28, 9.93], [4.88, 16.28, 8.3], [6.61, 15.23, 4.9], [6.64, 15.33, 1.57], [4.95, 16.27, 11.61], [13.23, 7.64, 3.31], [14.96, 6.73, 9.97], [13.32, 7.62, 8.26], [14.89, 6.67, 4.96], [14.87, 6.69, 1.64], [13.23, 7.6, 11.58], [11.58, 10.5, 3.28], [13.24, 9.51, 9.92], [11.57, 10.46, 8.25], [13.22, 9.55, 4.96], [13.23, 9.53, 1.64], [11.58, 10.48, 11.57], [9.93, 13.37, 3.25], [11.56, 12.38, 9.9], [9.87, 13.32, 8.25], [11.56, 12.41, 4.94], [11.59, 12.4, 1.61], [9.93, 13.37, 11.56], [8.27, 16.23, 3.28], [9.89, 15.26, 9.88], [8.21, 16.21, 8.22], [9.91, 15.25, 4.94], [9.93, 15.29, 1.61], [8.26, 16.24, 11.55], [6.62, 19.09, 3.29], [8.21, 18.12, 9.88], [6.46, 19.09, 8.26], [8.26, 18.13, 4.96], [8.28, 18.14, 1.63], [6.57, 19.04, 11.58], [14.88, 10.49, 3.29], [16.5, 9.4, 9.98], [14.92, 10.41, 8.27], [16.55, 9.55, 4.95], [16.51, 9.53, 1.62], [14.87, 10.46, 11.6], [13.22, 13.37, 3.28], [14.86, 12.37, 9.93], [13.23, 13.32, 8.24], [14.91, 12.43, 4.93], [14.85, 12.39, 1.61], [13.2, 13.35, 11.57], [11.57, 16.23, 3.3], [13.2, 15.25, 9.89], [11.55, 16.2, 8.21], [13.24, 15.27, 4.95], [13.19, 15.27, 1.62], [11.54, 16.22, 11.53], [9.92, 19.09, 3.3], [11.54, 18.12, 9.86], [9.86, 19.09, 8.2], [11.57, 18.13, 4.97], [11.57, 18.13, 1.64], [9.89, 19.06, 11.53], [16.53, 13.37, 3.21], [18.14, 12.36, 10.02], [16.53, 13.35, 8.32], [18.22, 12.44, 4.86], [18.12, 12.35, 1.51], [16.46, 13.32, 11.64], [14.87, 16.22, 3.25], [16.49, 15.26, 10.01], [14.89, 16.19, 8.27], [16.58, 15.29, 4.86], [16.45, 15.25, 1.51], [14.8, 16.23, 11.6], [13.22, 19.09, 3.3], [14.86, 18.12, 9.91], [13.22, 19.07, 8.21], [14.9, 18.12, 4.93], [14.85, 18.15, 1.61], [13.18, 19.08, 11.53], [16.54, 19.09, 3.24], [18.16, 18.13, 10.02], [16.56, 19.07, 8.28], [18.22, 18.1, 4.84], [18.15, 18.21, 1.49], [16.46, 19.11, 11.6], [14.87, 21.95, 3.3], [16.52, 21.01, 9.91], [14.88, 21.94, 8.21], [16.54, 20.97, 4.95], [16.51, 21.02, 1.62], [14.85, 21.94, 11.55], [18.18, 21.95, 3.28], [19.8, 21.02, 9.98], [18.22, 22.01, 8.28], [19.85, 20.95, 4.9], [19.83, 21.04, 1.58], [18.13, 21.99, 11.6]]}}, "run_times": ["r²SCAN+rVV10 relaxation of the crystal's own cell in VASP (6 atoms): 767 s on 16 vCPUs (AMD EPYC).", "r²SCAN relaxation in VASP (168 atoms): 749 s on 32 vCPUs (AMD EPYC).", "a leg of a r²SCAN trajectory in VASP, 10 runs (168 atoms): 2,171 to 7,313 s each on 32 vCPUs (AMD EPYC).", "r²SCAN relaxation after a trajectory, in VASP (168 atoms): 1,068 s on 32 vCPUs (AMD EPYC).", "single points in VASP (r²SCAN, PBEsol, RPBE), 3 runs (168 atoms): 351 to 496 s each on 32 vCPUs (AMD EPYC, Intel Xeon).", "single point in VASP (r²SCAN), 7 runs (168 atoms): 419 to 1,440 s each on 32 vCPUs (AMD EPYC).", "single points in VASP (r²SCAN, HSE06), 3 runs (168 atoms): 3,357 to 8,584 s each on 32 vCPUs (AMD EPYC, Intel Xeon).", "r²SCAN single point in VASP, with Bader's charges by critic2 (168 atoms): 213 s on 32 vCPUs (AMD EPYC)."]}